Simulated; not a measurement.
{"formula": "Li4AlOsO6", "space_group": "C2", "property": "electric field gradients and quadrupole couplings", "method": {"name": "r²SCAN", "program": "dft", "known_error": "These runs use the DFT code's usual PAW data, as the ground state did."}, "notes": ["The gradients are for atoms at rest. Vzz is the tensor's principal value of largest size. A coupling is the size of eQVzz/h, for the isotope's tabulated quadrupole moment Q (Stone, IAEA, INDC(NDS)-0833, 2021). A site's number counts its element's sites in the structure's order.", "Spin–orbit coupling is left out, which can move the gradients at and beside Os. In our tests it moved some heavy elements' by next to nothing, and Bi's in Bi₂Se₃ by over half.", "We haven't compared a gradient at Os with measurement, so the known error doesn't cover it.", "The gradients are those of the magnetic state, whose order, uneven filling of the orbitals or slight distortion can give a site a gradient or an asymmetry that the structure's symmetry forbids. Where it makes a site's atoms differ, the largest is given. An NQR line leaves out the hyperfine field of that order, which would split it.", "The gradient at Os depends on how its open d shell is filled, which spin–orbit coupling, left out here, can change. In our tests on four salts of Fe with nearly degenerate d orbitals, the splittings were mostly 1.6 to 3 times too large.", "The remaining notes are on the crystal's structure and ground state.", "A non-collinear magnetic order, of which none was calculated, may be lower.", "With spin–orbit coupling a gap in r²SCAN is usually too narrow, so it needn't be nearer the real one than the gap without.", "The magnetic orders were compared without spin–orbit coupling, which is strong on Os, and can change which is lowest.", "r²SCAN can choose the wrong magnetic order, or give one to a crystal that really has none."], "caution": "The crystal's structure or ground state is in some doubt; see the notes after the results.", "values": {"sites": {"Li1": {"Vzz_1e21_V_per_m2": -0.045, "asymmetry": 0.7, "isotope": "7Li", "quadrupole_coupling_size_MHz": 0.044, "highest_NQR_line_MHz": 0.024}, "Li2": {"Vzz_1e21_V_per_m2": 0.066, "asymmetry": 0.25, "isotope": "7Li", "quadrupole_coupling_size_MHz": 0.064, "highest_NQR_line_MHz": 0.032}, "Li3": {"Vzz_1e21_V_per_m2": -0.094, "asymmetry": 0.17, "isotope": "7Li", "quadrupole_coupling_size_MHz": 0.091, "highest_NQR_line_MHz": 0.046}, "Li4": {"Vzz_1e21_V_per_m2": -0.016, "asymmetry": 0.76, "isotope": "7Li", "quadrupole_coupling_size_MHz": 0.015, "highest_NQR_line_MHz": 0.008}, "Al": {"Vzz_1e21_V_per_m2": 0.106, "asymmetry": 0.8, "isotope": "27Al", "quadrupole_coupling_size_MHz": 0.374, "highest_NQR_line_MHz": 0.102}, "Os": {"Vzz_1e21_V_per_m2": 6.08, "asymmetry": 0.3, "Vzz_axis": "at 54° to its shortest bond (to O)", "isotope": "189Os", "quadrupole_coupling_size_MHz": 126, "highest_NQR_line_MHz": 64.1}, "O1": {"Vzz_1e21_V_per_m2": 5.62, "asymmetry": 0.46, "isotope": "17O", "quadrupole_coupling_size_MHz": 3.48, "highest_NQR_line_MHz": 1.0}, "O2": {"Vzz_1e21_V_per_m2": 5.78, "asymmetry": 0.35, "isotope": "17O", "quadrupole_coupling_size_MHz": 3.58, "highest_NQR_line_MHz": 1.05}, "O3": {"Vzz_1e21_V_per_m2": 5.62, "asymmetry": 0.34, "isotope": "17O", "quadrupole_coupling_size_MHz": 3.48, "highest_NQR_line_MHz": 1.02}}}, "structure": {"cell": {"a": 5.018, "b": 8.679, "c": 5.044, "beta": 109.59}, "sites": [["Li", "2a", 0, 0, 0], ["Li", "2a", 0, 0.3189, 0], ["Li", "2a", 0, 0.6651, 0], ["Li", "2b", 0, 0.1599, 0.5], ["Al", "2b", 0, 0.8273, 0.5], ["Os", "2b", 0, 0.493, 0.5], ["O", "4c", 0.221, 0.6644, 0.7283], ["O", "4c", 0.2406, 0.8356, 0.2751], ["O", "4c", 0.2476, 0.9806, 0.7255]], "relaxed_in": "r²SCAN", "starting_structure": "a calculated one from the Open Quantum Materials Database"}, "ground_state": {"method": "r²SCAN", "program": "dft", "energy_above_hull_meV_per_atom": 1, "magnetic_order": "antiferromagnetic"}, "notes_on_the_results": {"notes": ["By Löwdin's projections in the DFT code, Os's d orbitals hold 5.76 electrons, and dxy + dx²−y² − (dxz + dyz)/2 − dz² is −0.03, with z along the axis of Vzz. These counts move charge from anions to cations, so they compare only between sites with like neighbours, and to about 0.03 electron. A positive imbalance makes Vzz more positive, but uneven p orbitals, which aren't counted, often outweigh it.", "The remaining notes are on the crystal's structure and ground state.", "Without a U, the gap in r²SCAN of a compound with moments on an open d shell can be several times too narrow."]}, "run_times": {"this_property": ["r²SCAN single point with electric field gradients (24 atoms, 256 k-points, spin-polarised): 43 s on 16 vCPUs (Intel Xeon).", "r²SCAN single point (24 atoms, 256 k-points, spin-polarised): 68 s on 16 vCPUs (Intel Xeon).", "Together these used 30 vCPU-minutes."]}}